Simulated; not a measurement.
{"film": "amorphous Ga₂O₃", "defect": "one added H", "method": "Plane-wave PAW DFT in VASP 6.6.1, with the potentials In_d, Ga_d_GW, Zn, O and H, at 450 eV, in a periodic amorphous cell of about 72 metal atoms, made self-consistent at the one k-point (¼, ¼, ¼). Each run begins with a rough one in PBEsol, which in a charged cell gives a BRMIX warning, as it starts from neutral atoms. Every run is a single point at a structure that r²SCAN relaxed in our DFT code, in a cell that a learned potential had quenched. A defect's structure is a minimum from a search about one site. It needn't be the lowest there, nor its charge the stable one. The cell has one defect for about 100 O, and a uniform background cancels any charge. Its O are matched to the perfect film's by the least movement, which also names any vacant site, and a distance from the defect is from the nearest of that site and its H. r²SCAN and LAK are meta-GGAs, and HSE06 is a screened hybrid. A quadrupole coupling, as NMR sees it, is C_Q = eQV_zz/h, where V_zz is the largest principal value in size of the electric field gradient at the nucleus, with the atoms at rest and no spin. η is that tensor's asymmetry, from 0 to 1, and near 1 the sign of C_Q means little. Q is 2.85783 for ²H, −25.58 for ¹⁷O, 772 for ¹¹⁵In, 107 for ⁷¹Ga and 122 for ⁶⁷Zn, in mb (Pyykkö, Mol. Phys. 116, 1328, 2018), the last good to 8%. The cores are frozen, so their polarisation is left out. The atoms described are any H, any hydroxyl's O, the nearest metal to any H on metal and, where electrons are trapped, the nearby metal or pair of metals whose spheres gain most s electrons in r²SCAN. Beside an H, those must also match the metals that hold the electrons in our DFT code. If that leaves no O or no metal, the most changed one is added, which is that within 4 Å whose 1s level the defect moves most, up or down. In, Ga and Zn count as bonded to O within 2.65, 2.35 and 2.5 Å, and to H within 2.45, 2.2 and 2.25, and H to O within 1.3.", "film's_making": "The film is modelled by 8 cubic, periodic and stoichiometric cells of 180 atoms, with no surface and no hydrogen of their own. A learned potential cooled each from a melt, at 10 K/ps from 1,900 to 700 K, at no pressure. r²SCAN relaxed the cells to zero pressure, though a cube keeps a shear stress of about 1 GPa, and aged them: it put a vacancy (neutral, and +2) or a proton at each O, or a hydride beside each metal atom, relaxed, undid that and relaxed again, and kept any form that was over 0.04 eV lower with no O–O or metal–metal bond. A wider search can still find lower ones. A sputtered or ALD film isn't made so, and its structure may differ.", "known_errors": "Against PySCF's r²SCAN with all electrons in 11 small molecules, the gradients at In, Ga and Zn were on average 10 to 12% too small with the usual potentials, and 2 to 4% with semicore ones, which free the next s and p shells. With either they were about 4% too small at O, and 3% too large at H. In four cells of amorphous InGaZnO₄, semicore potentials raised In's by 10%, Ga's by 9% and Zn's by 4%. No value here is corrected for that. In five defects' cells with the usual potentials, a cutoff of 600 eV or four k-points moved an element's in r²SCAN by under 1% on average. No larger cell was tried, and no second code has repeated a film.", "lab_check": "Against seven measured couplings of Zn, Ga and O in crystalline oxides and hydroxides, r²SCAN's median miss was 20%, which misses our bar of 15%, LAK's 20% and HSE06's 18%. r²SCAN's were 20 to 26% too small at three Ga, 43% at the one Zn, and up to 17% too large at three O. With semicore potentials, which we tried afterwards, its median miss was 18%. We found none at In or H, or in a film.", "series": "Quadrupole couplings: added H atoms in amorphous Ga₂O₃", "cell": {"name": "cell 5, site 136", "atoms_with_no_defect": "Ga72 O108", "side_Å": 12.87, "film's_density_g/cm³": 5.26}, "charge": "−1", "hydrogen_is": "a hydroxyl", "atoms_within_4_Å_of_the_defect_or_described_below,_by_their_numbers_in_this_cell,_xyz_in_Å": "H 180: 0.00 0.00 0.00; O 178: 0.81 -0.52 0.08; O 136: -0.11 -0.29 -2.43; O 103: 1.36 1.85 -0.86; Ga 15: 1.20 -1.11 1.85; Ga 33: 2.50 0.44 -0.35; O 134: -2.11 -0.87 1.49; O 150: -1.77 2.23 0.56; O 157: -2.74 -0.15 -1.20; Ga 60: 0.41 1.55 -2.61; Ga 45: -2.50 1.60 -0.97; Ga 36: 1.28 -1.49 -2.50; O 162: 2.98 -0.36 1.32; Ga 35: -0.93 -2.28 2.26; O 171: -1.23 2.25 -2.15; Ga 58: -1.81 -1.15 -2.60; O 145: 2.83 -0.87 -1.70; Ga 12: -3.04 -1.58 0.08; O 156: 0.94 -0.02 3.37; O 104: -2.45 -2.53 -1.48; O 173: 0.83 -3.23 -2.09", "about_this_form": ["A wider search in r²SCAN has since found a lower form at this site and charge.", "Its H is bonded as at charge +1, and metals nearby trap the two further electrons. Except in Ga-rich films with no In, such forms nearly always lie over their site's form at +1 in HSE06, even with the Fermi level at the conduction edge.", "The film doesn't go back once this defect is undone, so its changes include a lasting rearrangement."], "nuclei": [{"nucleus": "²H of atom 180", "is": "a hydroxyl's H", "neighbours_(and_how_many_O_each_metal_has)": "nearest O at 0.963 and 2.44 Å; its O has Ga at 1.91 Å (3 O), Ga at 2.00 Å (5 O)", "C_Q_MHz": {"r²SCAN": 0.306, "LAK": 0.307, "HSE06": 0.308}, "η": {"r²SCAN": 0.04, "LAK": 0.04, "HSE06": 0.03}}, {"nucleus": "¹⁷O of atom 178", "is": "a hydroxyl's O", "neighbours_(and_how_many_O_each_metal_has)": "Ga at 1.91 Å (3 O), Ga at 2.00 Å (5 O); H at 0.963 Å", "from_the_defect_Å": 0.96, "in_the_perfect_film": "Ga at 1.76 Å (4 O), Ga at 1.83 Å (5 O)", "moved_from_there_Å": 1.78, "in_the_perfect_film_in_r²SCAN": {"C_Q_MHz": 5.75, "η": 0.8}, "C_Q_MHz": {"r²SCAN": -7.03, "LAK": -7.26, "HSE06": -7.07}, "η": {"r²SCAN": 0.45, "LAK": 0.36, "HSE06": 0.46}}, {"nucleus": "⁷¹Ga of atom 35", "is": "a metal with a share of the trapped electrons", "neighbours": "O at 1.92, 2.01, 2.01 and 2.11 Å; nearest metal Ga at 2.46 Å", "from_the_defect_Å": 3.34, "in_the_perfect_film": "O at 1.83, 1.91, 1.94, 1.97 and 2.01 Å; nearest metal Ga at 2.83 Å", "moved_from_there_Å": 0.26, "s_electrons_gained_in_r²SCAN": 0.12, "in_the_perfect_film_in_r²SCAN": {"C_Q_MHz": -8.4, "η": 0.58}, "C_Q_MHz": {"r²SCAN": -13.9, "LAK": -15.3, "HSE06": -15.1}, "η": {"r²SCAN": 0.68, "LAK": 0.61, "HSE06": 0.63}}, {"nucleus": "⁷¹Ga of atom 15", "is": "a metal with a share of the trapped electrons", "neighbours": "O at 1.89, 1.91 and 2.00 Å; nearest metal Ga at 2.46 Å", "from_the_defect_Å": 2.48, "in_the_perfect_film": "O at 1.76, 1.82, 1.86 and 2.14 Å; nearest metal Ga at 2.94 Å", "moved_from_there_Å": 0.34, "s_electrons_gained_in_r²SCAN": 0.08, "in_the_perfect_film_in_r²SCAN": {"C_Q_MHz": 39.5, "η": 0.65}, "C_Q_MHz": {"r²SCAN": 30.6, "LAK": 31.6, "HSE06": 31.8}, "η": {"r²SCAN": 0.48, "LAK": 0.54, "HSE06": 0.52}}], "other_atoms_within_4_Å": {"columns": "the atom (and its neighbours), its distance from the defect in Å, C_Q in MHz in the perfect film in r²SCAN, the same here in r²SCAN, LAK and HSE06, and η here in r²SCAN", "rows": ["O 136 (Ga3) 2.45 6.21 6.84 6.51 6.99 0.25", "O 103 (Ga3) 2.45 5.69 6.15 5.83 6.31 0.13", "Ga 33 (5 O, was 4 O) 2.56 -16.1 -16.5 -16.8 -17.1 0.63", "O 134 (Ga3) 2.73 -5.70 4.80 4.51 4.89 0.90", "O 150 (Ga3) 2.90 4.09 3.79 3.50 3.96 0.67", "O 157 (Ga3) 2.99 4.83 4.79 4.41 4.99 0.46", "Ga 60 (5 O) 3.06 -20.8 -20.5 -20.6 -21.1 0.58", "Ga 45 (4 O) 3.12 -22.3 -20.1 -20.0 -20.7 0.12", "Ga 36 (4 O) 3.18 11.8 14.2 14.3 14.7 0.30", "O 162 (Ga3) 3.28 6.97 6.24 5.92 6.45 0.20", "O 171 (Ga3) 3.34 6.39 6.45 6.10 6.62 0.47", "Ga 58 (5 O) 3.37 -8.1 -9.2 -9.2 -9.5 0.44", "O 145 (Ga3) 3.41 5.33 5.04 4.75 5.19 0.08", "Ga 12 (5 O, was 4 O) 3.43 -24.8 -25.0 -25.1 -26.0 0.33", "O 156 (Ga3) 3.50 5.98 5.34 5.06 5.48 0.35", "O 104 (Ga3) 3.82 6.15 6.06 5.76 6.19 0.12", "O 173 (Ga3) 3.94 5.87 5.77 5.40 5.95 0.43"]}, "run_times": ["r²SCAN ground state, with core levels and field gradients, in VASP, 2 runs (180 to 181 atoms): 764 to 770 s each on 16 vCPUs (AMD EPYC).", "LAK ground state, with core levels and field gradients, in VASP (181 atoms): 979 s on 16 vCPUs (AMD EPYC).", "HSE06 ground state, with core levels and field gradients, in VASP (181 atoms): 3,171 s on 16 vCPUs (Intel Xeon)."]}